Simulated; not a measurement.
{"formula": "C12H14Br2N2O4Zn", "space_group": "P-1", "property": "orbital make-up of the electronic states", "method": {"name": "r²SCAN+rVV10, with Löwdin's projections of the states", "program": "our DFT code", "known_error": "In our tests on 61 crystals, our DFT code and VASP agreed within 0.05 eV on a centre and 1 point on a share nine times in ten, but another choice of orbitals often changes a share by 10 to 60% of itself, and typically moves a centre by 0.1 eV, or by 0.3 for an early metal's d and 0.7 for a metal's p."}, "notes": ["Our DFT code projects the states on free atoms' orbitals, made orthogonal by Löwdin's method, and our own script averages over energy, so counts and shares are approximate.", "A shell's centre is the mean energy of the middle 80% of its filled states, over all its element's atoms, and its marks are the means around their 10% and 90% points. Its count includes its share of the bonds, so a formally empty shell has one too.", "What a shell has below the lowest energy that is counted, as in the 2s bands of N, O and F, is left out, so its count can be short.", "In our tests against measurement (in arXiv:1505.05245 and arXiv:2007.11150), r²SCAN put the d states of Zn and Cd 1.6 to 3.2 eV too high.", "Energies are from the valence-band top, and states are counted down to −12 eV, or −17 for Zn 3d. A shell may have gaps between its marks, so its centre is a mean and needn't be a level. Weight in a distant band can pull a mark far out, and the centre too.", "The shares of the highest filled and the lowest empty state are means over any states that are degenerate with them. Those within 0.3 eV can differ, since a flatter band nearby can outweigh that state.", "The rest of the states lies in shells that aren't named, such as most elements' outer s, or in no orbital, as between the atoms. Most metals' empty p shells aren't projected on, so their neighbours' counts and shares take in part of that weight.", "These states are calculated without spin–orbit coupling, which would split Br 4p.", "The remaining notes are on the crystal's structure and ground state.", "In a crystal of molecules, the gap in r²SCAN+rVV10 was typically 35 to 45% narrower than by G₀W₀ in our tests."], "caution": "The crystal's structure or ground state is in some doubt; see the notes after the results.", "structure": {"cell": {"a": 7.123, "b": 8.049, "c": 14.244, "alpha": 72.4, "beta": 73.86, "gamma": 81.56}, "sites": [["N", "2i", 0.1173, 0.289, 0.3803], ["N", "2i", 0.2116, 0.6048, 0.0803], ["H", "2i", 0.0366, 0.053, 0.0786], ["H", "2i", 0.1447, 0.3126, 0.5161], ["H", "2i", 0.1186, 0.2351, 0.9708], ["H", "2i", 0.1019, 0.2536, 0.2448], ["H", "2i", 0.1774, 0.6059, 0.9405], ["H", "2i", 0.1957, 0.6598, 0.3983], ["H", "2i", 0.286, 0.0041, 0.5689], ["H", "2i", 0.2334, -0.0538, 0.2855], ["H", "2i", 0.2349, 0.0225, 0.9747], ["H", "2i", 0.2622, 0.6047, 0.2161], ["H", "2i", 0.3949, 0.5404, 0.4475], ["H", "2i", 0.4778, 0.7657, 0.8442], ["H", "2i", 0.4332, 0.2378, 0.867], ["H", "2i", 0.4442, 0.7079, 0.3317], ["Zn", "2i", 0.122, 0.4587, 0.7397], ["C", "2i", 0.17, 0.2237, 0.4694], ["C", "2i", 0.1435, 0.1906, 0.3155], ["C", "2i", 0.1622, 0.1115, 0.0205], ["C", "2i", 0.2476, 0.0553, 0.4966], ["C", "2i", 0.2192, 0.02, 0.3394], ["C", "2i", 0.2694, 0.6467, 0.9774], ["C", "2i", 0.2708, -0.0515, 0.432], ["C", "2i", 0.3169, 0.6471, 0.1342], ["C", "2i", 0.3421, 0.6674, 0.4061], ["C", "2i", 0.4354, 0.7336, 0.9263], ["C", "2i", 0.4516, 0.2223, 0.0197], ["C", "2i", 0.486, 0.7335, 0.0863], ["O", "2i", 0.0506, 0.517, 0.126], ["O", "2i", 0.0444, 0.4551, 0.3579], ["O", "2i", 0.3387, 0.7839, 0.4651], ["O", "2i", 0.2896, 0.1409, 0.0751], ["Br", "2i", 0.1802, 0.1599, 0.7458], ["Br", "2i", 0.3628, 0.6481, 0.7129]], "relaxed_in": "r²SCAN+rVV10", "starting_structure": "a measured one from the Crystallography Open Database"}, "values": {"filled_shells": {"N 2p": {"electrons_per_atom": 2.4, "centre_eV": -6.71, "lower_mark_eV": -10.0, "upper_mark_eV": -2.1}, "H 1s": {"electrons_per_atom": 0.7, "centre_eV": -5.89, "lower_mark_eV": -9.5, "upper_mark_eV": -3.2}, "Zn 3d": {"electrons_per_atom": 10.0, "centre_eV": -5.14, "lower_mark_eV": -5.6, "upper_mark_eV": -3.9}, "C 2p": {"electrons_per_atom": 2.7, "centre_eV": -5.37, "lower_mark_eV": -9.3, "upper_mark_eV": -1.6}, "O 2p": {"electrons_per_atom": 4.4, "centre_eV": -3.91, "lower_mark_eV": -8.2, "upper_mark_eV": -0.6}, "Br 4p": {"electrons_per_atom": 5.7, "centre_eV": -1.09, "lower_mark_eV": -2.8, "upper_mark_eV": -0.6}}, "shares_within_0.3_eV_of_the_valence_band_top_percent": {"O 2p": 51, "C 2p": 28, "N 2p": 10, "Br 4p": 7, "H 1s": 2, "Zn 3d": 1, "the rest": 1}, "shares_within_0.3_eV_of_the_conduction_band_bottom_percent": {"C 2p": 72, "N 2p": 14, "O 2p": 7, "H 1s": 1, "Br 4p": 1, "the rest": 6}, "shares_of_the_highest_filled_state_percent": {"O 2p": 50, "C 2p": 31, "N 2p": 9, "Br 4p": 6, "H 1s": 2, "Zn 3d": 1, "the rest": 2}, "shares_of_the_lowest_empty_state_percent": {"C 2p": 74, "N 2p": 11, "O 2p": 6, "Br 4p": 1, "H 1s": 1, "the rest": 7}}, "ground_state": {"method": "r²SCAN+rVV10", "program": "our DFT code", "energy_above_hull_meV_per_atom": 327, "magnetic_order": "none"}, "notes_on_the_results": {"notes": ["The remaining notes are on the crystal's structure and ground state.", "The crystal's relaxation moved far from the starting structure.", "Its volume ends 9% smaller than in the measured structure from which it began. The calculation leaves out thermal and zero-point expansion."]}, "run_times": {"this_property": ["Our DFT code, r²SCAN+rVV10 single point with density of states (70 atoms, 48 k-points, 320-point k-mesh for the density of states): 2.4 min on 16 vCPUs (AMD EPYC)."]}}